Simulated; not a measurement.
{"formula": "CaLaPd2Pt6B2", "space_group": "P6/mmm", "property": "plasma frequency and Fermi velocity", "method": {"name": "r²SCAN", "program": "The DFT code and BoltzTraP2 26.3.1", "known_error": "In our tests on 28 metals, its plasma frequencies missed the measured ones by 13% in the median and were mostly too high, most of all in the magnets Fe and FeSn, at 1.7 and 2.6 times the measured."}, "notes": ["BoltzTraP2 interpolated the bands from 231 irreducible k-points. The sums over the Fermi surface are at 300 K, without spin–orbit coupling. The plasma frequency is Drude's, unscreened. All electrons are taken to have one mean free path λ, which isn't calculated. Correlations that make electrons heavier are left out."], "structure": {"cell": {"a": 5.461, "c": 7.591}, "sites": [["Ca", "1a", 0, 0, 0], ["La", "1b", 0, 0, 0.5], ["Pd", "2d", "1/3", "2/3", 0.5], ["Pt", "6i", 0.5, 0, 0.1977], ["B", "2c", "1/3", "2/3", 0]], "relaxed_in": "r²SCAN", "starting_structure": "a calculated one from the Open Quantum Materials Database"}, "values": {"plasma_frequency_eV": 3.64, "rms_fermi_velocity_1e5_m_per_s": 5.85, "resistivity_times_mean_free_path_1e-16_ohm_m2": 22.9, "lowest_plasma_frequency_eV": 3.1, "highest_plasma_frequency_eV": 4.53, "resistivity_times_mean_free_path_along_best_axis_1e-16_ohm_m2": 15.3, "resistivity_times_mean_free_path_along_worst_axis_1e-16_ohm_m2": 30.4}, "ground_state": {"method": "r²SCAN", "program": "dft", "energy_above_hull_meV_per_atom": 0, "magnetic_order": "none"}, "notes_on_the_results": {"notes": ["The plasma frequency is 3.10 eV in the ab plane and 4.53 along c, with a root mean square of 3.64. On their own k-mesh, these sums have 0.24 states per eV and atom at the Fermi level.", "The resistivity times λ is 30.4 × 10⁻¹⁶ Ω m² in the ab plane and 15.3 along c, with a harmonic mean of 22.9."]}, "run_times": {"this_property": ["r²SCAN single point with band energies (12 atoms, 294 k-points, bands at 48 k-points): 17 s on 4 vCPUs (AMD EPYC).", "r²SCAN single point with band energies, 4 runs (12 atoms, 294 k-points): from 12 s (bands at 95 k-points) to 28 s (bands at 320 k-points) on 16 vCPUs (AMD EPYC), summing to 82 s.", "BoltzTraP2, band interpolation and Boltzmann transport, 3 runs (12 atoms, 8 bands): from 5 s (48 irreducible k-points) to 6 s (231 irreducible k-points) on 4 vCPUs (Intel Xeon), summing to 16 s.", "Together these used 24 vCPU-minutes."]}}